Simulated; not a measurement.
{"formula": "NaU2O2Br6", "space_group": "Immm", "property": "electric field gradients and quadrupole couplings", "method": {"name": "r²SCAN+rVV10", "program": "dft", "known_error": "In our tests on 74 crystals, none a known magnet or with a U, 83 quadrupole couplings lay typically 10% from the measured ones, but small ones can be far off, and in four salts with nearly degenerate d orbitals Fe's Mössbauer splittings were mostly 1.6 to 3 times too large."}, "notes": ["The gradients are for atoms at rest. Vzz is the tensor's principal value of largest size. A coupling is the size of eQVzz/h, for the isotope's tabulated quadrupole moment Q (Stone, IAEA, INDC(NDS)-0833, 2021). A site's number counts its element's sites in the structure's order.", "Spin–orbit coupling is left out, which can move the gradients at and beside U. In our tests it moved some heavy elements' by next to nothing, and Bi's in Bi₂Se₃ by over half.", "The gradients are those of the magnetic state, whose order, uneven filling of the orbitals or slight distortion can give a site a gradient or an asymmetry that the structure's symmetry forbids. Where it makes a site's atoms differ, the largest is given. An NQR line leaves out the hyperfine field of that order, which would split it.", "The remaining notes are on the crystal's structure and ground state.", "A partly filled 5f shell has several states in r²SCAN, and a calculation can end in one that is up to 0.1 eV per atom above the lowest, with another gap and another ranking of the magnetic orders.", "The ground state's moments on uranium are the spins alone, without the orbital moments that spin–orbit coupling brings. The real moments on uranium, and their order, may be quite different, or they may vanish.", "r²SCAN puts the filled 5f levels of uranium too high and the empty ones too low, so the real gap may be much wider than r²SCAN's, as it was by 1.5 to 2 eV in our tests of three dioxides.", "r²SCAN+rVV10 can choose the wrong magnetic order, or give one to a crystal that really has none."], "caution": "Some of these results are doubtful; see the notes after them.", "structure": {"cell": {"a": 4.107, "b": 11.948, "c": 12.91}, "sites": [["Na", "2a", 0, 0, 0], ["U", "4h", 0, 0.1812, 0.5], ["O", "4g", 0, 0.3218, 0], ["Br", "4i", 0, 0, 0.3546], ["Br", "8l", 0, 0.3485, 0.3546]], "relaxed_in": "r²SCAN+rVV10", "starting_structure": "a calculated one, made by putting other elements into a structure from the Materials Project or the Crystallography Open Database and relaxing it with the learned potential PET-OMat"}, "values": {"sites": {"Na": {"Vzz_1e21_V_per_m2": 0.077, "asymmetry": 0.83, "isotope": "23Na", "quadrupole_coupling_size_MHz": 0.194, "highest_NQR_line_MHz": 0.107}, "U": {"Vzz_1e21_V_per_m2": null}, "O": {"Vzz_1e21_V_per_m2": 1.83, "asymmetry": 0.02, "isotope": "17O", "quadrupole_coupling_size_MHz": 1.13, "highest_NQR_line_MHz": 0.34}, "Br1": {"Vzz_1e21_V_per_m2": -14.1, "asymmetry": 0.48, "Vzz_axis": "along a", "isotope": "79Br", "quadrupole_coupling_size_MHz": 105, "highest_NQR_line_MHz": 54.4}, "Br2": {"Vzz_1e21_V_per_m2": 6.85, "asymmetry": 0.81, "Vzz_axis": "towards a neighbouring U", "isotope": "79Br", "quadrupole_coupling_size_MHz": 51.1, "highest_NQR_line_MHz": 28.2}}}, "ground_state": {"method": "r²SCAN+rVV10", "program": "dft", "energy_above_hull_meV_per_atom": 23, "magnetic_order": "antiferromagnetic"}, "notes_on_the_results": {"notes": ["In 10²¹ V/m², Vzz comes out as −42.1 (asymmetry 0.25) at U. That isn't given as a value, since the f shell may be partly filled, and this calculation can't be relied on for which of its orbitals are filled.", "By Löwdin's projections, Br1's p orbital along the axis of Vzz holds 1.84 electrons, and the two across it 1.69 each on average; Br2's p orbital along the axis of Vzz holds 1.70 electrons, and the two across it 1.83 each on average. These counts move charge from anions to cations, so they compare only between sites with like neighbours, and to about 0.03 electron. In our tests an imbalance of under 0.2 electron followed the gradient poorly.", "Where the asymmetry is near 1, Vzz's sign and axis say little."]}, "run_times": {"this_property": ["r²SCAN+rVV10 single point with electric field gradients (22 atoms, 90 k-points, spin-polarised): 29 s on 16 vCPUs (AMD EPYC).", "r²SCAN+rVV10 single point (22 atoms, 90 k-points, spin-polarised): 68 s on 16 vCPUs (Intel Xeon).", "Together these used 26 vCPU-minutes."]}}